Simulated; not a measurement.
{"step": "CH3CH(CH3)OH* → CH3CH(CH3)O* + H*", "covered_by": "cod*, 2 in the cell, or 1.3 a nm²", "abbreviations": {"cod": "1,5-cyclooctadiene, C8H12"}, "face": "Ru(0001)", "about": "Part of a network of reactions for the thermal atomic layer deposition of Ru on itself. The slab was cut from the crystal at rev-vdW-DF2's lattice (a = 2.711, c = 4.276 Å), and is 6.4 Å thick, with its lowest 50% of atoms held. In rev-vdW-DF2's tests of this slab with Cl, CO and an adatom, a finer k-mesh than the energies' moved an energy of adsorption by up to 0.01 eV (0.5%), a wider cell (where the site was the same) by 0.01 eV (0.6%), and more held layers by 0.07 eV (3.3%), where the percentages are of those energies' mean size.", "method": "Plane-wave PAW DFT in our DFT code. rev-vdW-DF2 made the structures and vibrations, from starts that learned potentials proposed, and r²SCAN+rVV10, optB88-vdW and RPBE are single points on those structures. optB88-vdW is close kin to rev-vdW-DF2, so their agreement shows little. RPBE has no dispersion, so it binds large fragments too weakly, to the slab and to each other. A star marks what is adsorbed. Energies are electronic, with no zero-point energy unless they say so. PET-MAD ran with D3 dispersion. The slab is Ru100, with its lowest 50 atoms held, in a cell of 1.59 nm² by 25 Å, with a dipole correction. Its k-mesh is 2×2 shifted for structures and 3×3 shifted for energies, which are extrapolated from a Gaussian smearing of 0.2 eV. Each energy had a search for lower electronic states. rev-vdW-DF2's also tested for a magnet, and the other methods have spin only where it found one. In a bond or a structure the slab's atoms are marked (s) and the layer's (l), and z is from the slab's highest atom under the layer alone. Atoms count as bonded within 1.22 times the sum of their covalent radii plus 0.1 Å, and hollows of different stacking aren't told apart. Wavenumbers are with the slab held still, so by the reduced mass the stretch of a bond to one of its atoms is too low, by up to about half where that atom is much the lighter. The layer is held still too, so the stretch of a heavy atom's bond to one of its light atoms can be several times too low. The layer's copies are spectators, and whatever the equation names is added to them. Every structure has that same count, which stay whole on the slab but are arranged anew, and its energy is taken against the layer alone, as its own search arranged it, which needn't be the lowest way. What is added can squeeze the spectators into the rest of a small cell, which can cost more than on a wide face at this coverage. Only a metal atom that is added, bare or in a complex, may bond to spectators, and not if one of its ligands is their like. Any other bond to one counts as another species, and so as another step. Whether such a layer would form, or last at a process's temperature, isn't tested here. Each reactant and product is at its lowest found, in a cell of its own with the whole layer.", "the_layer_alone_in_rev-vdW-DF2": {"copies_by_their_bonds": {"C to 2 Ru (×4); H to 1 Ru (×4)": 1, "C to 1 Ru (×4); H to 1 Ru (×2)": 1}}, "search": "The learned potential PET-MAD began 18 scans and 40 guesses with the bonds half made, tried tops in 64 further arrangements of the spectators, and refined the lowest. DFT tried 3 of its lowest paths, and a lower one may exist. Moves between sites, of the spectators too, are taken to be faster than the step.", "known_errors": ["Against 15 barriers of small molecules on Ru, Rh, Ir and NiAl, derived from measurements (three are those of functionals that match molecular beams, one of them RPBE), the mean absolute error was 0.41 eV (46% of the mean size) in rev-vdW-DF2, 0.50 (55%) in r²SCAN+rVV10, 0.35 (39%) in optB88-vdW and 0.16 (18%) in RPBE. On average rev-vdW-DF2 put the 7 from the gas 0.56 eV (77%) too low, the 5 splittings on the surface 0.29 eV (31%) too low and the 3 recombinations 0.28 eV (22%) too high. In rev-vdW-DF2, 29 differences between them of over 0.2 eV (0.87 on average) were 58% off, and 86% had the right sign. So rev-vdW-DF2 missed our pass mark (0.2 eV and 25%, with differences under 50% off and 85% right in sign). RPBE met it. Trends between faces are barely tested. No measured case had a halogen, a precursor or a large ligand, or was on Mo or a silicide.", "That check is of clean faces. Among spectators only two values were checked, water's binding among O on Ru and CO's barrier to burning among O on Rh (with 0.44 of a layer, against the measured 0.5), and the mean absolute error was 0.18 eV (20% of the mean size) in rev-vdW-DF2, 0.33 (37%) in r²SCAN+rVV10, 0.18 (21%) in optB88-vdW and 0.27 (30%) in RPBE. These are too few for a pass.", "A lower arrangement may exist. A fragment that is no step's reactant has seldom had such a start.", "Of 161 random states and tops on covered faces, a search twice as long from another seed found one lower by over 0.1 eV for 29 (18%), by 1.12 eV at most, and only a higher one for 25. It found one for 1 of the 2 that had none.", "In 14 random cases with no spin in the narrower cells, VASP's r²SCAN+rVV10 gave the saddles' heights over their two ends within 0.008 eV of this program's on average (1.0% of their mean size), and 0.04 eV at worst."], "outcome": "The top is a saddle that was converged on DFT's forces, with a negative curvature along its mode. DFT relaxations from its two sides gave the structures before and after it. Those could stop at 0.05 eV/Å, so either may be a shelf and no true minimum.", "top_above_the_reactants_eV": {"covered": {"rev-vdW-DF2": 0.54, "r²SCAN+rVV10": 0.59, "optB88-vdW": 0.58, "RPBE": 0.68, "range": "0.14 eV, 23% of their mean size (0.05 eV without RPBE)"}, "clean": {"rev-vdW-DF2": 0.7, "r²SCAN+rVV10": 0.75, "optB88-vdW": 0.75, "RPBE": 0.87}}, "top_above_the_free_molecule_eV": {"covered": {"rev-vdW-DF2": -0.24, "r²SCAN+rVV10": -0.33, "optB88-vdW": -0.22, "RPBE": 0.87, "range": "1.20 eV, 289% of their mean size (0.11 eV without RPBE)", "signs": "differ, but only by RPBE's"}, "clean": {"rev-vdW-DF2": -0.22, "r²SCAN+rVV10": -0.36, "optB88-vdW": -0.22, "RPBE": 0.84}}, "rise_of_the_top_from_the_clean_face_eV": {"rev-vdW-DF2": -0.02, "r²SCAN+rVV10": 0.03, "optB88-vdW": 0.0, "RPBE": 0.02, "range": "0.05 eV, of values near zero (0.05 eV without RPBE)", "signs": "too near zero to tell"}, "rates": {"about": "By transition-state theory, at kT/h over the highest in free energy of the top and the two sides, with no tunnelling, diffusion or count of equivalent paths. Where two fragments meet, a constant is per site, and is to be multiplied by both coverages. The adsorbate's atoms vibrate harmonically on a rigid slab, with imaginary modes and those under 50 cm⁻¹ raised to that, which understates the entropy of what is loosely bound. They leave out the layer's own vibrations and the entropy of its arrangements. The products apart have no energy here, so no rise to them is counted.", "°C": [200, 300, 400], "forward": {"rev-vdW-DF2_zero_point_change_to_the_top_eV": -0.23, "rev-vdW-DF2_prefactor_over_the_top_at_300_°C_per_s": "5.2e+12", "log10_rate_constant_per_s": {"rev-vdW-DF2": [9.3, 10.0, 10.4], "r²SCAN+rVV10": [8.8, 9.5, 10.1], "optB88-vdW": [8.9, 9.6, 10.1], "RPBE": [7.9, 8.8, 9.4], "range": [1.4, 1.2, 1.0], "range_without_RPBE": [0.5, 0.5, 0.3]}}, "from_the_gas": {"about": "Of an ideal gas that is trapped at every collision, and then either leaves or takes this step, on 15 sites a nm². It assumes a free way to where the path begins, which may be a ready hole in the layer, so the real chance may be orders of magnitude lower.", "collisions_per_site_and_s_at_10_Pa": [10000.0, 9500.0, 8700.0], "log10_chance_per_collision_if_the_way_in_is_free": {"rev-vdW-DF2": [-0.1, -0.4, -0.7], "r²SCAN+rVV10": [0.0, -0.1, -0.2], "optB88-vdW": [-0.2, -0.5, -0.8], "RPBE": [-11.3, -9.9, -8.8], "range": [11.3, 9.8, 8.6], "range_without_RPBE": [0.2, 0.4, 0.6]}}}, "in_rev-vdW-DF2": {"apart": {"CH3CH(CH3)OH*": "O to 1 Ru", "H*": "H to 3 Ru"}, "along_the_path": {"before": {"eV_against_the_top_on_the_structures_mesh": -0.56, "parting_O11–H12_Å": 0.99, "bonded": "O to 1 Ru"}, "top": {"eV_against_the_top_on_the_structures_mesh": 0.0, "parting_O11–H12_Å": 1.41, "bonded": "O to 1 Ru; H to 1 Ru"}, "after": {"eV_against_the_top_on_the_structures_mesh": -1.09, "parting_O11–H12_Å": 3.0, "bonded": "O to 2 Ru; H to 3 Ru"}}, "at_the_top": {"bonds_to_the_slab_Å": {"O11–Ru(s)": [2.16], "H12–Ru(s)": [1.97]}, "own_bonds_Å": {"C1–C5": 1.52, "C5–C7": 1.52, "C5–O11": 1.43}, "bader_charge_e": -0.4, "bader_charges_e": {"C1": 0.02, "C5": 0.5, "C7": 0.01, "O11": -0.98}, "work_function_eV": {"the_layer_alone": 3.68, "with_it": 3.6}, "wavenumbers_cm-1": "1163i 38 49 78 134 167 210 226 277 379 425 518 599 810 871 888 910 916 1081 1115 1142 1267 1281 1330 1348 1409 1416 1428 1441 2579 2873 2926 2956 2993 3000 3006", "to_the_nearest_spectators_Å": ["O11–H(l) 2.59", "H9–H(l) 2.74"], "structure_Å": "C1 0.00 0.00 3.49; H2 0.89 -0.03 4.14; H3 -0.89 0.19 4.11; H4 -0.11 -0.98 3.01; C5 0.16 1.08 2.43; H6 -0.75 1.04 1.76; C7 0.27 2.49 3.00; H8 1.16 2.58 3.63; H9 0.34 3.22 2.18; H10 -0.63 2.73 3.60; O11 1.32 0.80 1.65; H12 1.14 -0.35 0.85; Ru(s) 1.30 1.21 -0.47; Ru(s) -0.05 -1.20 -0.47; H(l) 3.86 1.24 1.37; H(l) 1.05 5.75 1.41"}}, "notes": ["Some of the clean face's values are from a cell of another width.", "In RPBE the reactant lies above the free molecule at this structure, so barriers and rates from that state mean little there."], "doubts": ["The barrier to getting through the layer from the gas has no estimate here, and may be what limits this step."], "run_times": ["a search for a fragment's layers with the learned potential PET-MAD (260 atoms): 7,534 s on 16 vCPUs (AMD EPYC).", "anneals by molecular dynamics, and relaxations with a learned potential, and not DFT (140 atoms): 61 s on one shared H100.", "relaxations with a learned potential, and not DFT (140 atoms): 1 s on one shared H100.", "rev-vdW-DF2 relaxation of a slab in our DFT code, 5 runs (140 atoms): 213 to 499 s each on 16 vCPUs (AMD EPYC).", "rev-vdW-DF2 single point on a slab in our DFT code, with a search for lower electronic states, 3 runs (140 to 152 atoms): 154 to 1,228 s each on 16 vCPUs (AMD EPYC, Intel Xeon).", "a search for a fragment's poses with the learned potential PET-MAD (112 atoms): 652 s on 16 vCPUs (Intel Xeon).", "a search for a step's saddles with the learned potential PET-MAD, 2 runs (112 to 152 atoms): 741 to 1,617 s each on 16 vCPUs (AMD EPYC, Intel Xeon).", "a search for a fragment's poses among spectators with the learned potential PET-MAD (152 atoms): 746 s on 16 vCPUs (AMD EPYC).", "rev-vdW-DF2 search for a saddle and its ends in our DFT code, with the learned potential PET-MAD choosing the steps (152 atoms): 2,003 s on 16 vCPUs (AMD EPYC).", "r²SCAN+rVV10 single point on a slab in our DFT code, with a search for lower electronic states, 2 runs (140 to 152 atoms): 403 to 619 s each on 16 vCPUs (AMD EPYC).", "optB88-vdW single point on a slab in our DFT code, with a search for lower electronic states, 2 runs (140 to 152 atoms): 165 to 169 s each on 16 vCPUs (AMD EPYC).", "RPBE single point on a slab in our DFT code, with a search for lower electronic states, 2 runs (140 to 152 atoms): 106 to 337 s each on 16 vCPUs (AMD EPYC, Intel Xeon).", "rev-vdW-DF2 force constants of an adsorbate by finite differences in our DFT code, 2 runs (152 atoms): 1,982 to 2,521 s each on 16 vCPUs (Intel Xeon)."]}